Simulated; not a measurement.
{"material": "amorphous Ba₀.₇Sc₀.₃O₁.₁₅ on GaN", "family": "amorphous insulators on GaN and silicon carbide", "design": {"channel": "GaN", "host": "Ba", "guest": "Sc", "share": 0.3, "nitrogen": 0}, "what": "one periodic stack of amorphous Ba₀.₇Sc₀.₃O₁.₁₅ and GaN(0001), with two interfaces", "formula": "Ba32Ga120Sc14H18N120O62", "method": "Quenched from the melt with the learned potential PET-MAD, and partly relaxed in r²SCAN with the channel's inner planes held. The barriers use this stack's line-up, HSE06 edges for the channel, and dielectric-dependent PBE0 edges for the vibrating glass. The channel is two mirrored halves, whose backs are capped with hydrogen and face each other across a gap.", "check_against_measurements": {"summary": "Barriers for holes were compared with 18 photoemission values from three groups, mostly of simple oxides on GaN. A change of insulator within one group's values was 0.63 eV off, against 1.03 eV for predicting no change, but among the metal oxides alone it was hardly better than predicting no change. Barriers for electrons failed the same check (1.6 eV off, no better than no change), and oxynitrides, the interface's own dipole and the other properties are unchecked.", "properties": {"barrier for holes": {"bar": "missed, with an error in a change of 0.63 eV, where 0.5 was allowed and predicting no change gives 1.03", "least_change_taken_as_resolved": "0.65 eV"}}, "failed": {"barrier for electrons": "an error in a change of 1.63 eV, against a bar of 0.50 and 1.60 for predicting no change"}}, "known_limit": "Against 12 measured cases on GaN and SiC, ten of this method's conduction edges were within about 0.8 eV, as often high as low. MgO's was about 3 eV too low, and that of an oxide of Al and Ti 1.5 eV too high. So a change in the barrier for electrons between insulators was no better than predicting none.", "caveats": ["By our own rule, a cell is partly crystallised if its cations' strongest Bragg peak is over half a perfect crystal's. Glassy ones have 0.15 to 0.4 of it, and some lie between.", "The hybrid's gaps of these glasses can miss those of real films by about 2 eV either way. Silica's is 9.9 eV against a measured 8.9 (Afanas'ev and Stesmans, 2000), and MgO's barriers on GaN are 2.3 eV for holes and 0.1 for electrons, against a measured 1.2 and 2.8 (Supardan and colleagues, 2019)."], "quench_ps": 13.8, "partly_crystallised": false, "strongest_bragg_peak_of_the_cations": 0.321, "barriers_ev": {"electrons": 1.028, "holes": 0.277}, "r2scan_gap_at_one_k_point_ev": 1.982, "largest_force_left_ev_angstrom": 0.491, "structure_from_learned_potential": {"lattice_angstrom": [[9.567, 5.524, 0.0], [-9.567, 5.524, 0.0], [0.0, 0.0, 54.468]], "sites_fractional": [["Ga", 0.002, 0.5051, 0.5136], ["Ga", 0.1694, 0.8329, 0.5177], ["Ga", 0.0062, 0.0058, 0.5159], ["Ga", 0.159, 0.3297, 0.5134], ["Ga", 0.3299, 0.6623, 0.517], ["Ga", 0.3382, 0.1684, 0.5158], ["Ga", 0.4905, 0.4971, 0.5186], ["Ga", 0.6753, 0.8434, 0.5187], ["Ga", 0.4998, 0.0013, 0.5061], ["Ga", 0.6668, 0.3414, 0.5171], ["Ga", 0.831, 0.6654, 0.5063], ["Ga", 0.8341, 0.1764, 0.5173], ["N", 0.1707, 0.6716, 0.5032], ["N", 0.3297, 0.9972, 0.5024], ["N", 0.1717, 0.1669, 0.5029], ["N", 0.3306, 0.4994, 0.5034], ["N", 0.5026, 0.8325, 0.5047], ["N", 0.5017, 0.3392, 0.5042], ["N", 0.6624, 0.6683, 0.5053], ["N", 0.838, 0.0089, 0.5048], ["N", 0.6657, 0.1729, 0.5036], ["N", 0.8315, 0.4991, 0.5017], ["N", 0.0022, 0.8335, 0.5037], ["N", 0.9941, 0.336, 0.5021], ["Ga", 0.1679, 0.6679, 0.4678], ["Ga", 0.3299, 0.9997, 0.4665], ["Ga", 0.1677, 0.1669, 0.4675], ["Ga", 0.333, 0.4996, 0.4679], ["Ga", 0.4999, 0.8296, 0.4674], ["Ga", 0.5003, 0.3346, 0.4684], ["Ga", 0.6622, 0.6662, 0.4676], ["Ga", 0.8342, 0.0017, 0.4686], ["Ga", 0.6703, 0.1708, 0.467], ["Ga", 0.8332, 0.4973, 0.4661], ["Ga", 0.0035, 0.8363, 0.467], ["Ga", 0.9992, 0.3333, 0.4671], ["N", 0.0, 0.5, 0.4557], ["N", 0.1667, 0.8333, 0.4557], ["N", 0.0, 0.0, 0.4557], ["N", 0.1667, 0.3333, 0.4557], ["N", 0.3333, 0.6667, 0.4557], ["N", 0.3333, 0.1667, 0.4557], ["N", 0.5, 0.5, 0.4557], ["N", 0.6667, 0.8333, 0.4557], ["N", 0.5, 0.0, 0.4557], ["N", 0.6667, 0.3333, 0.4557], ["N", 0.8333, 0.6667, 0.4557], ["N", 0.8333, 0.1667, 0.4557], ["Ga", 0.0, 0.5, 0.4198], ["Ga", 0.1667, 0.8333, 0.4198], ["Ga", 0.0, 0.0, 0.4198], ["Ga", 0.1667, 0.3333, 0.4198], ["Ga", 0.3333, 0.6667, 0.4198], ["Ga", 0.3333, 0.1667, 0.4198], ["Ga", 0.5, 0.5, 0.4198], ["Ga", 0.6667, 0.8333, 0.4198], ["Ga", 0.5, 0.0, 0.4198], ["Ga", 0.6667, 0.3333, 0.4198], ["Ga", 0.8333, 0.6667, 0.4198], ["Ga", 0.8333, 0.1667, 0.4198], ["N", 0.1667, 0.6667, 0.408], ["N", 0.3333, 1.0, 0.408], ["N", 0.1667, 0.1667, 0.408], ["N", 0.3333, 0.5, 0.408], ["N", 0.5, 0.8333, 0.408], ["N", 0.5, 0.3333, 0.408], ["N", 0.6667, 0.6667, 0.408], ["N", 0.8333, 1.0, 0.408], ["N", 0.6667, 0.1667, 0.408], ["N", 0.8333, 0.5, 0.408], ["N", 0.0, 0.8333, 0.408], ["N", 1.0, 0.3333, 0.408], ["Ga", 0.1667, 0.6667, 0.3721], ["Ga", 0.3333, 1.0, 0.3721], ["Ga", 0.1667, 0.1667, 0.3721], ["Ga", 0.3333, 0.5, 0.3721], ["Ga", 0.5, 0.8333, 0.3721], ["Ga", 0.5, 0.3333, 0.3721], ["Ga", 0.6667, 0.6667, 0.3721], ["Ga", 0.8333, 1.0, 0.3721], ["Ga", 0.6667, 0.1667, 0.3721], ["Ga", 0.8333, 0.5, 0.3721], ["Ga", 0.0, 0.8333, 0.3721], ["Ga", 1.0, 0.3333, 0.3721], ["N", 0.0, 0.5, 0.3603], ["N", 0.1667, 0.8333, 0.3603], ["N", 0.0, 0.0, 0.3603], ["N", 0.1667, 0.3333, 0.3603], ["N", 0.3333, 0.6667, 0.3603], ["N", 0.3333, 0.1667, 0.3603], ["N", 0.5, 0.5, 0.3603], ["N", 0.6667, 0.8333, 0.3603], ["N", 0.5, 0.0, 0.3603], ["N", 0.6667, 0.3333, 0.3603], ["N", 0.8333, 0.6667, 0.3603], ["N", 0.8333, 0.1667, 0.3603], ["Ga", 0.0, 0.5, 0.3244], ["Ga", 0.1667, 0.8333, 0.3244], ["Ga", 0.0, 0.0, 0.3244], ["Ga", 0.1667, 0.3333, 0.3244], ["Ga", 0.3333, 0.6667, 0.3244], ["Ga", 0.3333, 0.1667, 0.3244], ["Ga", 0.5, 0.5, 0.3244], ["Ga", 0.6667, 0.8333, 0.3244], ["Ga", 0.5, 0.0, 0.3244], ["Ga", 0.6667, 0.3333, 0.3244], ["Ga", 0.8333, 0.6667, 0.3244], ["Ga", 0.8333, 0.1667, 0.3244], ["N", 0.1667, 0.6667, 0.3126], ["N", 0.3333, 1.0, 0.3126], ["N", 0.1667, 0.1667, 0.3126], ["N", 0.3333, 0.5, 0.3126], ["N", 0.5, 0.8333, 0.3126], ["N", 0.5, 0.3333, 0.3126], ["N", 0.6667, 0.6667, 0.3126], ["N", 0.8333, 1.0, 0.3126], ["N", 0.6667, 0.1667, 0.3126], ["N", 0.8333, 0.5, 0.3126], ["N", 0.0, 0.8333, 0.3126], ["N", 1.0, 0.3333, 0.3126], ["H", 0.3333, 1.0, 0.2939], ["H", 0.1667, 0.1667, 0.2939], ["H", 0.3333, 0.5, 0.2939], ["H", 0.5, 0.8333, 0.2939], ["H", 0.6667, 0.6667, 0.2939], ["H", 0.6667, 0.1667, 0.2939], ["H", 0.8333, 0.5, 0.2939], ["H", 0.0, 0.8333, 0.2939], ["H", 1.0, 0.3333, 0.2939], ["Ga", 0.9941, 0.5165, 0.0005], ["Ga", 0.1498, 0.8165, 0.001], ["Ga", 0.9951, 0.9978, 0.9997], ["Ga", 0.1659, 0.3382, 0.9989], ["Ga", 0.3384, 0.6698, 0.9975], ["Ga", 0.3267, 0.1613, 0.9999], ["Ga", 0.5057, 0.4963, 0.9966], ["Ga", 0.6679, 0.836, 0.9989], ["Ga", 0.4955, 0.0007, 0.9995], ["Ga", 0.676, 0.3358, 0.9999], ["Ga", 0.8498, 0.6677, 0.0039], ["Ga", 0.8316, 0.1703, 0.0058], ["N", 0.1734, 0.6639, 0.0122], ["N", 0.3229, 0.9904, 0.0108], ["N", 0.1615, 0.1687, 0.0114], ["N", 0.3389, 0.5019, 0.0097], ["N", 0.5014, 0.835, 0.0112], ["N", 0.501, 0.3279, 0.0105], ["N", 0.6747, 0.6685, 0.0097], ["N", 0.8325, 0.0029, 0.0119], ["N", 0.6625, 0.1641, 0.0127], ["N", 0.8287, 0.4973, 0.0151], ["N", 0.0018, 0.8418, 0.014], ["N", 0.9983, 0.3431, 0.0103], ["Ga", 0.1688, 0.6667, 0.0479], ["Ga", 0.3319, 0.9988, 0.0472], ["Ga", 0.1662, 0.1669, 0.0473], ["Ga", 0.335, 0.5011, 0.0464], ["Ga", 0.4997, 0.8332, 0.0471], ["Ga", 0.5003, 0.3333, 0.0468], ["Ga", 0.6666, 0.6662, 0.0469], ["Ga", 0.8331, 0.9985, 0.0482], ["Ga", 0.6644, 0.1663, 0.0485], ["Ga", 0.8326, 0.4988, 0.0496], ["Ga", 0.0011, 0.8352, 0.0491], ["Ga", 0.002, 0.3365, 0.0478], ["N", 0.0, 0.5, 0.0594], ["N", 0.1667, 0.8333, 0.0594], ["N", 0.0, 0.0, 0.0594], ["N", 0.1667, 0.3333, 0.0594], ["N", 0.3333, 0.6667, 0.0594], ["N", 0.3333, 0.1667, 0.0594], ["N", 0.5, 0.5, 0.0594], ["N", 0.6667, 0.8333, 0.0594], ["N", 0.5, 0.0, 0.0594], ["N", 0.6667, 0.3333, 0.0594], ["N", 0.8333, 0.6667, 0.0594], ["N", 0.8333, 0.1667, 0.0594], ["Ga", 0.0, 0.5, 0.0954], ["Ga", 0.1667, 0.8333, 0.0954], ["Ga", 0.0, 0.0, 0.0954], ["Ga", 0.1667, 0.3333, 0.0954], ["Ga", 0.3333, 0.6667, 0.0954], ["Ga", 0.3333, 0.1667, 0.0954], ["Ga", 0.5, 0.5, 0.0954], ["Ga", 0.6667, 0.8333, 0.0954], ["Ga", 0.5, 0.0, 0.0954], ["Ga", 0.6667, 0.3333, 0.0954], ["Ga", 0.8333, 0.6667, 0.0954], ["Ga", 0.8333, 0.1667, 0.0954], ["N", 0.1667, 0.6667, 0.1071], ["N", 0.3333, 1.0, 0.1071], ["N", 0.1667, 0.1667, 0.1071], ["N", 0.3333, 0.5, 0.1071], ["N", 0.5, 0.8333, 0.1071], ["N", 0.5, 0.3333, 0.1071], ["N", 0.6667, 0.6667, 0.1071], ["N", 0.8333, 1.0, 0.1071], ["N", 0.6667, 0.1667, 0.1071], ["N", 0.8333, 0.5, 0.1071], ["N", 0.0, 0.8333, 0.1071], ["N", 1.0, 0.3333, 0.1071], ["Ga", 0.1667, 0.6667, 0.143], ["Ga", 0.3333, 1.0, 0.143], ["Ga", 0.1667, 0.1667, 0.143], ["Ga", 0.3333, 0.5, 0.143], ["Ga", 0.5, 0.8333, 0.143], ["Ga", 0.5, 0.3333, 0.143], ["Ga", 0.6667, 0.6667, 0.143], ["Ga", 0.8333, 1.0, 0.143], ["Ga", 0.6667, 0.1667, 0.143], ["Ga", 0.8333, 0.5, 0.143], ["Ga", 0.0, 0.8333, 0.143], ["Ga", 1.0, 0.3333, 0.143], ["N", 0.0, 0.5, 0.1548], ["N", 0.1667, 0.8333, 0.1548], ["N", 0.0, 0.0, 0.1548], ["N", 0.1667, 0.3333, 0.1548], ["N", 0.3333, 0.6667, 0.1548], ["N", 0.3333, 0.1667, 0.1548], ["N", 0.5, 0.5, 0.1548], ["N", 0.6667, 0.8333, 0.1548], ["N", 0.5, 0.0, 0.1548], ["N", 0.6667, 0.3333, 0.1548], ["N", 0.8333, 0.6667, 0.1548], ["N", 0.8333, 0.1667, 0.1548], ["Ga", 0.0, 0.5, 0.1907], ["Ga", 0.1667, 0.8333, 0.1907], ["Ga", 0.0, 0.0, 0.1907], ["Ga", 0.1667, 0.3333, 0.1907], ["Ga", 0.3333, 0.6667, 0.1907], ["Ga", 0.3333, 0.1667, 0.1907], ["Ga", 0.5, 0.5, 0.1907], ["Ga", 0.6667, 0.8333, 0.1907], ["Ga", 0.5, 0.0, 0.1907], ["Ga", 0.6667, 0.3333, 0.1907], ["Ga", 0.8333, 0.6667, 0.1907], ["Ga", 0.8333, 0.1667, 0.1907], ["N", 0.1667, 0.6667, 0.2025], ["N", 0.3333, 1.0, 0.2025], ["N", 0.1667, 0.1667, 0.2025], ["N", 0.3333, 0.5, 0.2025], ["N", 0.5, 0.8333, 0.2025], ["N", 0.5, 0.3333, 0.2025], ["N", 0.6667, 0.6667, 0.2025], ["N", 0.8333, 1.0, 0.2025], ["N", 0.6667, 0.1667, 0.2025], ["N", 0.8333, 0.5, 0.2025], ["N", 0.0, 0.8333, 0.2025], ["N", 1.0, 0.3333, 0.2025], ["H", 0.3333, 1.0, 0.2212], ["H", 0.1667, 0.1667, 0.2212], ["H", 0.3333, 0.5, 0.2212], ["H", 0.5, 0.8333, 0.2212], ["H", 0.6667, 0.6667, 0.2212], ["H", 0.6667, 0.1667, 0.2212], ["H", 0.8333, 0.5, 0.2212], ["H", 0.0, 0.8333, 0.2212], ["H", 1.0, 0.3333, 0.2212], ["O", 0.507, 0.0252, 0.9662], ["Sc", 0.7543, 0.5573, 0.8935], ["Ba", 0.207, 0.1655, 0.8755], ["O", 0.3088, 0.7374, 0.598], ["O", 0.902, 0.8737, 0.8061], ["Sc", 0.511, 0.7139, 0.7065], ["Ba", 0.3146, 0.7285, 0.8101], ["O", 0.244, 0.913, 0.8212], ["Ba", 0.8605, 0.0205, 0.9082], ["O", 0.353, 0.0544, 0.5942], ["O", 0.3185, 0.6511, 0.5505], ["O", 0.7788, 0.5501, 0.8561], ["O", 0.9318, 0.6882, 0.7502], ["Ba", 0.5226, 0.8939, 0.6582], ["O", 0.4482, 0.1944, 0.8545], ["O", 0.1352, 0.3868, 0.647], ["O", 0.0249, 0.9868, 0.5485], ["Sc", 0.2508, 0.409, 0.5689], ["O", 0.5753, 0.8159, 0.7962], ["O", 0.833, 0.2925, 0.8396], ["O", 0.7523, 0.3592, 0.9693], ["O", 0.714, 0.4597, 0.8008], ["O", 0.3016, 0.1475, 0.9667], ["Ba", 0.2022, 0.8632, 0.6235], ["Ba", 0.9846, 0.8187, 0.8476], ["O", 0.2207, 0.2257, 0.5819], ["O", 0.7724, 0.0285, 0.6356], ["O", 0.9042, 0.2576, 0.9006], ["O", 0.1475, 0.1661, 0.9186], ["O", 0.0172, 0.5866, 0.8117], ["Ba", 0.8763, 0.7383, 0.5662], ["O", 0.6896, 0.3716, 0.9075], ["Sc", 0.1364, 0.1459, 0.9535], ["Ba", 0.1975, 0.685, 0.7239], ["Sc", 0.9979, 0.641, 0.6683], ["O", 0.9957, 0.6681, 0.9789], ["O", 0.2929, 0.792, 0.766], ["Sc", 0.8524, 0.5495, 0.6174], ["O", 0.8033, 0.1974, 0.5503], ["Ba", 0.5306, 0.255, 0.9443], ["Sc", 0.2215, 0.5429, 0.6184], ["O", 0.3464, 0.6949, 0.9636], ["O", 0.4572, 0.4864, 0.552], ["O", 0.7726, 0.3593, 0.6023], ["Ba", 0.8755, 0.2911, 0.6456], ["O", 0.9988, 0.8243, 0.6799], ["Ba", 0.2518, 0.9875, 0.6896], ["Ba", 0.4737, 0.7202, 0.8819], ["Ba", 0.7687, 0.6986, 0.9478], ["O", 0.6318, 0.7363, 0.6773], ["O", 0.7981, 0.5594, 0.6538], ["Sc", 0.8562, 0.3786, 0.5678], ["Sc", 0.2058, 0.5541, 0.6715], ["O", 0.4984, 0.919, 0.8516], ["O", 0.3695, 0.6488, 0.6463], ["Ba", 0.7046, 0.693, 0.7817], ["O", 0.0436, 0.5762, 0.6366], ["O", 0.3075, 0.1041, 0.6534], ["O", 0.1068, 0.2971, 0.5451], ["O", 0.1005, 0.4483, 0.5867], ["Ba", 0.8059, 0.6945, 0.7107], ["O", 0.9289, 0.6572, 0.9127], ["O", 0.2151, 0.9258, 0.8761], ["O", 0.9965, 0.6514, 0.5915], ["O", 0.9925, 0.534, 0.5462], ["O", 0.5597, 0.9108, 0.9155], ["Ba", 0.7707, 0.0003, 0.8278], ["O", 0.2242, 0.6017, 0.9034], ["Ba", 0.8571, 0.8564, 0.6415], ["Sc", 0.5218, 0.8737, 0.9503], ["O", 0.3144, 0.4331, 0.8583], ["Ba", 0.462, 0.9757, 0.5663], ["Ba", 0.5324, 0.7031, 0.5842], ["O", 0.1428, 0.3234, 0.9653], ["Ba", 0.3331, 0.4969, 0.9358], ["O", 0.7172, 0.6269, 0.6076], ["Ba", 0.5501, 0.9137, 0.7568], ["Ba", 0.1923, 0.8021, 0.9159], ["Ba", 0.9251, 0.4295, 0.933], ["Ba", 0.5287, 0.5291, 0.6471], ["O", 0.9769, 0.9703, 0.9662], ["O", 0.2214, 0.7597, 0.6739], ["O", 0.3543, 0.4752, 0.6055], ["Ba", 0.5128, 0.3328, 0.5827], ["O", 0.0104, 0.5045, 0.6897], ["Sc", 0.8363, 0.4639, 0.8285], ["O", 0.0392, 0.9525, 0.6015], ["Sc", 0.1977, 0.0423, 0.5716], ["Sc", 0.3613, 0.9883, 0.8504], ["Ba", 0.8964, 0.4845, 0.7712], ["Ba", 0.5111, 0.4186, 0.8378], ["O", 0.6977, 0.3841, 0.5499], ["O", 0.3688, 0.143, 0.5476], ["Ba", 0.0827, 0.4224, 0.8693], ["O", 0.3134, 0.5616, 0.7014], ["O", 0.9219, 0.999, 0.8646], ["Ba", 0.1923, 0.2015, 0.6278], ["O", 0.5273, 0.4932, 0.9635], ["O", 0.6701, 0.8491, 0.9654], ["O", 0.6944, 0.8598, 0.5519], ["O", 0.6258, 0.7327, 0.736], ["Ba", 0.1086, 0.8798, 0.7832], ["Sc", 0.1543, 0.65, 0.5708], ["Ba", 0.9275, 0.1012, 0.5764], ["O", 0.1878, 0.8395, 0.5517], ["O", 0.6424, 0.6421, 0.9049], ["O", 0.474, 0.8691, 0.7097], ["Ba", 0.6722, 0.1852, 0.8778]]}, "structure_after_r2scan": {"lattice_angstrom": [[9.567, 5.524, 0.0], [-9.567, 5.524, 0.0], [0.0, 0.0, 54.468]], "sites_fractional": [["Ga", 0.0036, 0.5015, 0.5127], ["Ga", 0.1669, 0.8293, 0.5178], ["Ga", 0.0063, 0.0043, 0.5161], ["Ga", 0.1591, 0.3275, 0.5136], ["Ga", 0.3307, 0.6626, 0.5167], ["Ga", 0.3377, 0.1661, 0.5161], ["Ga", 0.489, 0.4944, 0.5188], ["Ga", 0.6749, 0.8421, 0.519], ["Ga", 0.5008, 0.0015, 0.5062], ["Ga", 0.6681, 0.3418, 0.5176], ["Ga", 0.831, 0.664, 0.5074], ["Ga", 0.8344, 0.1766, 0.5177], ["N", 0.1712, 0.6709, 0.5029], ["N", 0.3291, 0.9948, 0.5026], ["N", 0.172, 0.1649, 0.5028], ["N", 0.3302, 0.4984, 0.5036], ["N", 0.5038, 0.8328, 0.5044], ["N", 0.5017, 0.3374, 0.5044], ["N", 0.6619, 0.6665, 0.5054], ["N", 0.8379, 0.0078, 0.505], ["N", 0.6664, 0.1733, 0.5036], ["N", 0.8328, 0.4986, 0.5018], ["N", 0.0018, 0.8321, 0.5036], ["N", 0.995, 0.3323, 0.5018], ["Ga", 0.1682, 0.6682, 0.4677], ["Ga", 0.3297, 0.9994, 0.4669], ["Ga", 0.1677, 0.1666, 0.4677], ["Ga", 0.3328, 0.4994, 0.4681], ["Ga", 0.5001, 0.8297, 0.4675], ["Ga", 0.5003, 0.3344, 0.4686], ["Ga", 0.6624, 0.6661, 0.468], ["Ga", 0.8343, 0.0019, 0.4689], ["Ga", 0.6705, 0.1712, 0.4673], ["Ga", 0.8331, 0.4976, 0.4664], ["Ga", 0.003, 0.8358, 0.4673], ["Ga", 0.9993, 0.3325, 0.467], ["N", 0.0, 0.5, 0.4557], ["N", 0.1667, 0.8333, 0.4557], ["N", 0.0, 0.0, 0.4557], ["N", 0.1667, 0.3333, 0.4557], ["N", 0.3333, 0.6667, 0.4557], ["N", 0.3333, 0.1667, 0.4557], ["N", 0.5, 0.5, 0.4557], ["N", 0.6667, 0.8333, 0.4557], ["N", 0.5, 0.0, 0.4557], ["N", 0.6667, 0.3333, 0.4557], ["N", 0.8333, 0.6667, 0.4557], ["N", 0.8333, 0.1667, 0.4557], ["Ga", 0.0, 0.5, 0.4198], ["Ga", 0.1667, 0.8333, 0.4198], ["Ga", 0.0, 0.0, 0.4198], ["Ga", 0.1667, 0.3333, 0.4198], ["Ga", 0.3333, 0.6667, 0.4198], ["Ga", 0.3333, 0.1667, 0.4198], ["Ga", 0.5, 0.5, 0.4198], ["Ga", 0.6667, 0.8333, 0.4198], ["Ga", 0.5, 0.0, 0.4198], ["Ga", 0.6667, 0.3333, 0.4198], ["Ga", 0.8333, 0.6667, 0.4198], ["Ga", 0.8333, 0.1667, 0.4198], ["N", 0.1667, 0.6667, 0.408], ["N", 0.3333, 1.0, 0.408], ["N", 0.1667, 0.1667, 0.408], ["N", 0.3333, 0.5, 0.408], ["N", 0.5, 0.8333, 0.408], ["N", 0.5, 0.3333, 0.408], ["N", 0.6667, 0.6667, 0.408], ["N", 0.8333, 1.0, 0.408], ["N", 0.6667, 0.1667, 0.408], ["N", 0.8333, 0.5, 0.408], ["N", 0.0, 0.8333, 0.408], ["N", 1.0, 0.3333, 0.408], ["Ga", 0.1667, 0.6667, 0.3721], ["Ga", 0.3333, 1.0, 0.3721], ["Ga", 0.1667, 0.1667, 0.3721], ["Ga", 0.3333, 0.5, 0.3721], ["Ga", 0.5, 0.8333, 0.3721], ["Ga", 0.5, 0.3333, 0.3721], ["Ga", 0.6667, 0.6667, 0.3721], ["Ga", 0.8333, 1.0, 0.3721], ["Ga", 0.6667, 0.1667, 0.3721], ["Ga", 0.8333, 0.5, 0.3721], ["Ga", 0.0, 0.8333, 0.3721], ["Ga", 1.0, 0.3333, 0.3721], ["N", 0.0, 0.5, 0.3603], ["N", 0.1667, 0.8333, 0.3603], ["N", 0.0, 0.0, 0.3603], ["N", 0.1667, 0.3333, 0.3603], ["N", 0.3333, 0.6667, 0.3603], ["N", 0.3333, 0.1667, 0.3603], ["N", 0.5, 0.5, 0.3603], ["N", 0.6667, 0.8333, 0.3603], ["N", 0.5, 0.0, 0.3603], ["N", 0.6667, 0.3333, 0.3603], ["N", 0.8333, 0.6667, 0.3603], ["N", 0.8333, 0.1667, 0.3603], ["Ga", 0.0, 0.5, 0.3244], ["Ga", 0.1667, 0.8333, 0.3244], ["Ga", 0.0, 0.0, 0.3244], ["Ga", 0.1667, 0.3333, 0.3244], ["Ga", 0.3333, 0.6667, 0.3244], ["Ga", 0.3333, 0.1667, 0.3244], ["Ga", 0.5, 0.5, 0.3244], ["Ga", 0.6667, 0.8333, 0.3244], ["Ga", 0.5, 0.0, 0.3244], ["Ga", 0.6667, 0.3333, 0.3244], ["Ga", 0.8333, 0.6667, 0.3244], ["Ga", 0.8333, 0.1667, 0.3244], ["N", 0.1667, 0.6667, 0.3126], ["N", 0.3333, 1.0, 0.3126], ["N", 0.1667, 0.1667, 0.3126], ["N", 0.3333, 0.5, 0.3126], ["N", 0.5, 0.8333, 0.3126], ["N", 0.5, 0.3333, 0.3126], ["N", 0.6667, 0.6667, 0.3126], ["N", 0.8333, 1.0, 0.3126], ["N", 0.6667, 0.1667, 0.3126], ["N", 0.8333, 0.5, 0.3126], ["N", 0.0, 0.8333, 0.3126], ["N", 1.0, 0.3333, 0.3126], ["H", 0.3333, 1.0, 0.2939], ["H", 0.1667, 0.1667, 0.2939], ["H", 0.3333, 0.5, 0.2939], ["H", 0.5, 0.8333, 0.2939], ["H", 0.6667, 0.6667, 0.2939], ["H", 0.6667, 0.1667, 0.2939], ["H", 0.8333, 0.5, 0.2939], ["H", 0.0, 0.8333, 0.2939], ["H", 1.0, 0.3333, 0.2939], ["Ga", 0.9715, 0.5037, 0.9961], ["Ga", 0.1444, 0.8123, 0.0006], ["Ga", 0.9955, 0.9991, 0.9996], ["Ga", 0.1641, 0.3365, 0.9983], ["Ga", 0.3312, 0.6665, 0.9978], ["Ga", 0.3269, 0.1606, 0.9995], ["Ga", 0.5078, 0.4967, 0.9969], ["Ga", 0.6653, 0.8347, 0.9983], ["Ga", 0.4942, 0.9989, 0.9999], ["Ga", 0.6811, 0.3369, 0.0016], ["Ga", 0.8483, 0.6719, 0.0041], ["Ga", 0.8305, 0.1708, 0.0047], ["N", 0.1614, 0.6552, 0.0111], ["N", 0.3206, 0.9883, 0.0106], ["N", 0.1627, 0.1689, 0.0113], ["N", 0.3385, 0.5003, 0.0095], ["N", 0.4984, 0.8324, 0.0112], ["N", 0.5024, 0.3268, 0.0104], ["N", 0.673, 0.6699, 0.0101], ["N", 0.8305, 0.0023, 0.0114], ["N", 0.6612, 0.1621, 0.0132], ["N", 0.8272, 0.5025, 0.0158], ["N", 0.0018, 0.8438, 0.0143], ["N", 0.9977, 0.341, 0.0101], ["Ga", 0.1666, 0.6647, 0.0468], ["Ga", 0.3311, 0.9981, 0.0469], ["Ga", 0.1661, 0.1671, 0.047], ["Ga", 0.3345, 0.5005, 0.0461], ["Ga", 0.4994, 0.8328, 0.0469], ["Ga", 0.5004, 0.333, 0.0467], ["Ga", 0.6666, 0.6666, 0.0468], ["Ga", 0.8329, 0.9988, 0.0477], ["Ga", 0.6647, 0.1658, 0.0486], ["Ga", 0.8337, 0.5, 0.0498], ["Ga", 0.0012, 0.8354, 0.0491], ["Ga", 0.0019, 0.337, 0.047], ["N", 0.0, 0.5, 0.0594], ["N", 0.1667, 0.8333, 0.0594], ["N", 0.0, 0.0, 0.0594], ["N", 0.1667, 0.3333, 0.0594], ["N", 0.3333, 0.6667, 0.0594], ["N", 0.3333, 0.1667, 0.0594], ["N", 0.5, 0.5, 0.0594], ["N", 0.6667, 0.8333, 0.0594], ["N", 0.5, 0.0, 0.0594], ["N", 0.6667, 0.3333, 0.0594], ["N", 0.8333, 0.6667, 0.0594], ["N", 0.8333, 0.1667, 0.0594], ["Ga", 0.0, 0.5, 0.0954], ["Ga", 0.1667, 0.8333, 0.0954], ["Ga", 0.0, 0.0, 0.0954], ["Ga", 0.1667, 0.3333, 0.0954], ["Ga", 0.3333, 0.6667, 0.0954], ["Ga", 0.3333, 0.1667, 0.0954], ["Ga", 0.5, 0.5, 0.0954], ["Ga", 0.6667, 0.8333, 0.0954], ["Ga", 0.5, 0.0, 0.0954], ["Ga", 0.6667, 0.3333, 0.0954], ["Ga", 0.8333, 0.6667, 0.0954], ["Ga", 0.8333, 0.1667, 0.0954], ["N", 0.1667, 0.6667, 0.1071], ["N", 0.3333, 1.0, 0.1071], ["N", 0.1667, 0.1667, 0.1071], ["N", 0.3333, 0.5, 0.1071], ["N", 0.5, 0.8333, 0.1071], ["N", 0.5, 0.3333, 0.1071], ["N", 0.6667, 0.6667, 0.1071], ["N", 0.8333, 1.0, 0.1071], ["N", 0.6667, 0.1667, 0.1071], ["N", 0.8333, 0.5, 0.1071], ["N", 0.0, 0.8333, 0.1071], ["N", 1.0, 0.3333, 0.1071], ["Ga", 0.1667, 0.6667, 0.143], ["Ga", 0.3333, 1.0, 0.143], ["Ga", 0.1667, 0.1667, 0.143], ["Ga", 0.3333, 0.5, 0.143], ["Ga", 0.5, 0.8333, 0.143], ["Ga", 0.5, 0.3333, 0.143], ["Ga", 0.6667, 0.6667, 0.143], ["Ga", 0.8333, 1.0, 0.143], ["Ga", 0.6667, 0.1667, 0.143], ["Ga", 0.8333, 0.5, 0.143], ["Ga", 0.0, 0.8333, 0.143], ["Ga", 1.0, 0.3333, 0.143], ["N", 0.0, 0.5, 0.1548], ["N", 0.1667, 0.8333, 0.1548], ["N", 0.0, 0.0, 0.1548], ["N", 0.1667, 0.3333, 0.1548], ["N", 0.3333, 0.6667, 0.1548], ["N", 0.3333, 0.1667, 0.1548], ["N", 0.5, 0.5, 0.1548], ["N", 0.6667, 0.8333, 0.1548], ["N", 0.5, 0.0, 0.1548], ["N", 0.6667, 0.3333, 0.1548], ["N", 0.8333, 0.6667, 0.1548], ["N", 0.8333, 0.1667, 0.1548], ["Ga", 0.0, 0.5, 0.1907], ["Ga", 0.1667, 0.8333, 0.1907], ["Ga", 0.0, 0.0, 0.1907], ["Ga", 0.1667, 0.3333, 0.1907], ["Ga", 0.3333, 0.6667, 0.1907], ["Ga", 0.3333, 0.1667, 0.1907], ["Ga", 0.5, 0.5, 0.1907], ["Ga", 0.6667, 0.8333, 0.1907], ["Ga", 0.5, 0.0, 0.1907], ["Ga", 0.6667, 0.3333, 0.1907], ["Ga", 0.8333, 0.6667, 0.1907], ["Ga", 0.8333, 0.1667, 0.1907], ["N", 0.1667, 0.6667, 0.2025], ["N", 0.3333, 1.0, 0.2025], ["N", 0.1667, 0.1667, 0.2025], ["N", 0.3333, 0.5, 0.2025], ["N", 0.5, 0.8333, 0.2025], ["N", 0.5, 0.3333, 0.2025], ["N", 0.6667, 0.6667, 0.2025], ["N", 0.8333, 1.0, 0.2025], ["N", 0.6667, 0.1667, 0.2025], ["N", 0.8333, 0.5, 0.2025], ["N", 0.0, 0.8333, 0.2025], ["N", 1.0, 0.3333, 0.2025], ["H", 0.3333, 1.0, 0.2212], ["H", 0.1667, 0.1667, 0.2212], ["H", 0.3333, 0.5, 0.2212], ["H", 0.5, 0.8333, 0.2212], ["H", 0.6667, 0.6667, 0.2212], ["H", 0.6667, 0.1667, 0.2212], ["H", 0.8333, 0.5, 0.2212], ["H", 0.0, 0.8333, 0.2212], ["H", 1.0, 0.3333, 0.2212], ["O", 0.5159, 0.0277, 0.9668], ["Sc", 0.7556, 0.5467, 0.8936], ["Ba", 0.2166, 0.151, 0.8729], ["O", 0.3016, 0.7229, 0.5983], ["O", 0.9521, 0.846, 0.8016], ["Sc", 0.5062, 0.6658, 0.709], ["Ba", 0.3248, 0.688, 0.8167], ["O", 0.2591, 0.8854, 0.8185], ["Ba", 0.8766, 0.0037, 0.9057], ["O", 0.3513, 0.0447, 0.5942], ["O", 0.3272, 0.6643, 0.5501], ["O", 0.7714, 0.5219, 0.8567], ["O", 0.9665, 0.6793, 0.7486], ["Ba", 0.5207, 0.8677, 0.6641], ["O", 0.4515, 0.1857, 0.8512], ["O", 0.1284, 0.371, 0.6462], ["O", 0.0215, 0.9808, 0.5486], ["Sc", 0.2497, 0.3932, 0.57], ["O", 0.5878, 0.7703, 0.8002], ["O", 0.8096, 0.2406, 0.842], ["O", 0.7969, 0.3668, 0.9737], ["O", 0.7498, 0.4475, 0.8006], ["O", 0.31, 0.1535, 0.9662], ["Ba", 0.2117, 0.8593, 0.6249], ["Ba", 0.0033, 0.789, 0.8444], ["O", 0.2112, 0.2092, 0.583], ["O", 0.7672, 0.0084, 0.6431], ["O", 0.8944, 0.2313, 0.9001], ["O", 0.1468, 0.145, 0.917], ["O", 0.0299, 0.5398, 0.8241], ["Ba", 0.8698, 0.7347, 0.5686], ["O", 0.694, 0.3645, 0.9093], ["Sc", 0.1411, 0.1421, 0.9522], ["Ba", 0.1922, 0.6528, 0.7238], ["Sc", 0.9982, 0.6188, 0.668], ["O", 0.987, 0.6732, 0.9781], ["O", 0.2678, 0.7126, 0.7701], ["Sc", 0.8452, 0.5286, 0.6181], ["O", 0.8038, 0.1986, 0.5503], ["Ba", 0.5499, 0.2614, 0.9471], ["Sc", 0.2175, 0.531, 0.6185], ["O", 0.3429, 0.6911, 0.9639], ["O", 0.4522, 0.4795, 0.5521], ["O", 0.7616, 0.3377, 0.6038], ["Ba", 0.8651, 0.2722, 0.6473], ["O", 0.9893, 0.7948, 0.6804], ["Ba", 0.2312, 0.9635, 0.6918], ["Ba", 0.4664, 0.6964, 0.882], ["Ba", 0.7834, 0.7013, 0.9472], ["O", 0.6285, 0.7009, 0.6797], ["O", 0.7943, 0.5252, 0.6553], ["Sc", 0.8576, 0.3863, 0.5691], ["Sc", 0.2065, 0.5287, 0.6719], ["O", 0.5055, 0.9004, 0.8508], ["O", 0.3671, 0.6315, 0.6471], ["Ba", 0.7369, 0.6684, 0.7821], ["O", 0.0454, 0.5741, 0.6348], ["O", 0.2877, 0.081, 0.6556], ["O", 0.109, 0.2884, 0.545], ["O", 0.105, 0.4385, 0.5867], ["Ba", 0.8042, 0.6487, 0.7117], ["O", 0.9339, 0.6514, 0.9114], ["O", 0.2311, 0.9183, 0.8728], ["O", 0.9629, 0.5967, 0.5872], ["O", 0.0036, 0.5169, 0.5451], ["O", 0.5154, 0.8879, 0.9152], ["Ba", 0.765, 0.9838, 0.8309], ["O", 0.2097, 0.57, 0.9035], ["Ba", 0.8519, 0.8375, 0.6441], ["Sc", 0.5149, 0.8679, 0.9505], ["O", 0.3247, 0.4416, 0.8547], ["Ba", 0.456, 0.9643, 0.5651], ["Ba", 0.5246, 0.695, 0.5845], ["O", 0.1462, 0.3194, 0.9645], ["Ba", 0.3439, 0.4979, 0.9367], ["O", 0.7153, 0.6146, 0.61], ["Ba", 0.5314, 0.8431, 0.7612], ["Ba", 0.2047, 0.7935, 0.9127], ["Ba", 0.9437, 0.4226, 0.9301], ["Ba", 0.5253, 0.5089, 0.6466], ["O", 0.9816, 0.9716, 0.9661], ["O", 0.2208, 0.7395, 0.6764], ["O", 0.3545, 0.4641, 0.6055], ["Ba", 0.5093, 0.3217, 0.5831], ["O", 0.0092, 0.4745, 0.6877], ["Sc", 0.8284, 0.421, 0.8317], ["O", 0.0376, 0.9283, 0.6016], ["Sc", 0.192, 0.0278, 0.572], ["Sc", 0.3765, 0.98, 0.847], ["Ba", 0.9749, 0.511, 0.7779], ["Ba", 0.5188, 0.4176, 0.8359], ["O", 0.7006, 0.3918, 0.5501], ["O", 0.3647, 0.137, 0.5478], ["Ba", 0.0751, 0.3942, 0.8667], ["O", 0.3084, 0.5194, 0.7013], ["O", 0.9429, 0.99, 0.8625], ["Ba", 0.1828, 0.1843, 0.6283], ["O", 0.5412, 0.4922, 0.9642], ["O", 0.6655, 0.8411, 0.9647], ["O", 0.6907, 0.8552, 0.5521], ["O", 0.6196, 0.6779, 0.7381], ["Ba", 0.1558, 0.8921, 0.779], ["Sc", 0.1526, 0.6377, 0.5702], ["Ba", 0.9252, 0.0994, 0.5752], ["O", 0.1785, 0.83, 0.552], ["O", 0.6462, 0.6371, 0.9045], ["O", 0.4709, 0.8211, 0.7143], ["Ba", 0.6553, 0.1589, 0.8818]]}, "definitions": "The barrier for holes is the channel's valence edge less the insulator's, and that for electrons is the insulator's conduction edge less the channel's. By our own rule, the glass's valence edge passes over one filled level for every 20 anions, which in oxides usually puts it 0.2 to 0.7 eV under the highest, and with nitrogen can put it further. Its conduction edge passes over up to as many empty levels that are spread over fewer than ten atoms.", "run_times": ["r²SCAN and HSE06 on the channel's crystal (4 atoms): 11 s on 16 vCPUs (Intel Xeon).", "melt, quench and vibrations of the glass with PET-MAD, 6 runs (99 atoms): 1,649 to 1,700 s each on 4 vCPUs (AMD EPYC).", "r²SCAN relaxation of the glass in the DFT code, 6 runs (99 atoms): 242 to 866 s each on 16 vCPUs (AMD EPYC).", "levels of the glass in the DFT code, once with HSE06 and twice with dielectric-dependent PBE0, 6 runs (99 atoms): 362 to 1,234 s each on 16 vCPUs (AMD EPYC, Intel Xeon).", "melt and quench of the insulator on the channel with PET-MAD, 10 runs (276 atoms): 623 to 1,453 s each on 16 vCPUs (AMD EPYC, Intel Xeon).", "r²SCAN relaxation of the stack in the DFT code, 10 runs (366 atoms): 510 to 2,183 s each on 16 vCPUs (AMD EPYC, Intel Xeon)."]}